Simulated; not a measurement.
{"series": "Core levels after adsorption of the compounds MMe3 on AlN(0001), with three F for every four top Al atoms", "what_changes": "the central atom M", "about": "These values are gathered from the members' own records, and the series may have further members that aren't given here. A pair of members is compared in the methods that have both. The methods disagree on it if two put it in opposite orders, each by more than any stated margin, and it's otherwise too close to tell if one is within that margin. Signs are counted likewise. A percentage is null where the mean size is within the margin. Agreement between methods doesn't show that they're right.", "quantities": [{"quantity": "shift of the named atom's line from the free molecule's, in eV", "methods_and_checks": ["Plane-wave PAW DFT in VASP 6.6.1, as the difference of total energies with and without a core hole, corrected on a surface for the hole's periodic images. Each functional takes the same structure, which r²SCAN+rVV10 in our DFT code relaxed, mostly from a learned potential's proposal. Each element's binding energies are tied to one measured line, so the functionals' agreement on their size shows little, and it's their changes between members that test them. The runs have a frozen core, and on our test molecules r²SCAN's 2p shifts of Al, Si, P and S were on average 6 to 7% larger than all-electron PySCF's, by up to 0.6 eV, and some metals' were off by as large a share or more. A small shift whose initial- and final-state parts nearly cancel can be off by a larger one. A member with unlike atoms of an element gives the sort that its note names. Unless the quantity names an element, that atom can be of another element from one member to the next, as the one that binds comes first. Outside metals each face has its own zero, its vacuum level, so a change of binding energy between faces includes that of their potentials, and spectra wouldn't show it as it stands. Members can differ in their site and coverage, and their own records have the known errors."], "members": [{"member": "AlMe3", "note": "2p3/2 of Al in AlMe3, bonded to 3 C, and to F of the surface; counted from free AlMe3's Al bonded to 3 C; its own record has a doubt; its sort is unchecked against measurements", "r²SCAN": 1.46, "HSE06": 1.52, "PBEsol": 1.29}, {"member": "GaMe3", "note": "2p3/2 of Ga in GaMe3, bonded to 3 C, and to F of the surface; counted from free GaMe3's Ga bonded to 3 C; its own record has a doubt; its sort is unchecked against measurements", "r²SCAN": 0.59, "HSE06": 0.66, "PBEsol": 0.53}, {"member": "InMe3", "note": "3d5/2 of In in InMe3, bonded to 2 C, and to F of the surface; counted from free InMe3's In bonded to 3 C; its own record has a doubt; its sort is unchecked against measurements", "r²SCAN": 1.73, "HSE06": 1.79, "PBEsol": 1.61}], "agreement": {"margin": 0.1, "all methods": {"on_each_member's_sign": {"agree": 3, "disagree": 0}, "on_each_pair's_order": {"agree": 3, "disagree": 0}}, "HSE06 against r²SCAN": {"on_each_member's_sign": {"agree": 3, "disagree": 0}, "on_each_pair's_order": {"agree": 3, "disagree": 0}, "mean_difference": 0.0633, "mean_absolute_difference_as_percent_of_the_mean_size": 5.0, "mean_absolute_difference_in_changes_between_members_as_percent_of_their_mean_size": 0.9}, "PBEsol against r²SCAN": {"on_each_member's_sign": {"agree": 3, "disagree": 0}, "on_each_pair's_order": {"agree": 3, "disagree": 0}, "mean_difference": -0.117, "mean_absolute_difference_as_percent_of_the_mean_size": 9.3, "mean_absolute_difference_in_changes_between_members_as_percent_of_their_mean_size": 9.6}}}, {"quantity": "C 1s binding energy from the clean face's vacuum level, in eV", "methods_and_checks": ["Plane-wave PAW DFT in VASP 6.6.1, as the difference of total energies with and without a core hole, corrected on a surface for the hole's periodic images. Each functional takes the same structure, which r²SCAN+rVV10 in our DFT code relaxed, mostly from a learned potential's proposal. Each element's binding energies are tied to one measured line, so the functionals' agreement on their size shows little, and it's their changes between members that test them. The runs have a frozen core, and on our test molecules r²SCAN's 2p shifts of Al, Si, P and S were on average 6 to 7% larger than all-electron PySCF's, by up to 0.6 eV, and some metals' were off by as large a share or more. A small shift whose initial- and final-state parts nearly cancel can be off by a larger one. A member with unlike atoms of an element gives the sort that its note names. Unless the quantity names an element, that atom can be of another element from one member to the next, as the one that binds comes first. Outside metals each face has its own zero, its vacuum level, so a change of binding energy between faces includes that of their potentials, and spectra wouldn't show it as it stands. Members can differ in their site and coverage, and their own records have the known errors."], "members": [{"member": "AlMe3", "note": "1s of C in AlMe3, bonded to 3 H and Al, and to Al of the surface; its own record has a doubt; its sort is unchecked against measurements", "r²SCAN": 290.08, "HSE06": 290.15, "PBEsol": 290.15}, {"member": "GaMe3", "note": "1s of C in GaMe3, bonded to 3 H and Ga, and to Al of the surface; the mean of 1 at 289.78 and 1 at 290.24 in r²SCAN; its own record has a doubt; its sort is unchecked against measurements", "r²SCAN": 290.01, "HSE06": 290.08, "PBEsol": 290.09}, {"member": "InMe3", "note": "1s of C in InMe3, bonded to 3 H, and to Al of the surface; its own record has a doubt; its sort is unchecked against measurements", "r²SCAN": 289.39, "HSE06": 289.47, "PBEsol": 289.46}], "agreement": {"margin": 0.1, "all methods": {"on_each_member's_sign": {"agree": 3, "disagree": 0}, "on_each_pair's_order": {"agree": 2, "disagree": 0, "too_close_to_tell": 1}}, "HSE06 against r²SCAN": {"on_each_member's_sign": {"agree": 3, "disagree": 0}, "on_each_pair's_order": {"agree": 2, "disagree": 0, "too_close_to_tell": 1}, "mean_difference": 0.0733, "mean_absolute_difference_as_percent_of_the_mean_size": 0.0, "mean_absolute_difference_in_changes_between_members_as_percent_of_their_mean_size": 1.4}, "PBEsol against r²SCAN": {"on_each_member's_sign": {"agree": 3, "disagree": 0}, "on_each_pair's_order": {"agree": 2, "disagree": 0, "too_close_to_tell": 1}, "mean_difference": 0.0733, "mean_absolute_difference_as_percent_of_the_mean_size": 0.0, "mean_absolute_difference_in_changes_between_members_as_percent_of_their_mean_size": 1.4}}}, {"quantity": "shift from the substrate's own line, of a surface atom that the species has changed, in eV", "methods_and_checks": ["Plane-wave PAW DFT in VASP 6.6.1, as the difference of total energies with and without a core hole, corrected on a surface for the hole's periodic images. Each functional takes the same structure, which r²SCAN+rVV10 in our DFT code relaxed, mostly from a learned potential's proposal. Each element's binding energies are tied to one measured line, so the functionals' agreement on their size shows little, and it's their changes between members that test them. The runs have a frozen core, and on our test molecules r²SCAN's 2p shifts of Al, Si, P and S were on average 6 to 7% larger than all-electron PySCF's, by up to 0.6 eV, and some metals' were off by as large a share or more. A small shift whose initial- and final-state parts nearly cancel can be off by a larger one. A member with unlike atoms of an element gives the sort that its note names. Unless the quantity names an element, that atom can be of another element from one member to the next, as the one that binds comes first. Outside metals each face has its own zero, its vacuum level, so a change of binding energy between faces includes that of their potentials, and spectra wouldn't show it as it stands. Members can differ in their site and coverage, and their own records have the known errors."], "members": [{"member": "AlMe3", "note": "2p3/2 of surface Al bonded to 3 N, and to C of the species; its own record has a doubt; its sort is unchecked against measurements. Its polar slab has a field that, by a PBEsol test of one ending, lowers the top's lines against the substrate's own by roughly 0.55 eV, which can be most of a shift.", "r²SCAN": -0.14, "HSE06": -0.14, "PBEsol": -0.14}, {"member": "GaMe3", "note": "2p3/2 of surface Al bonded to 3 N, and to C of the species; the mean of 1 at -0.14 and 1 at 0.36 in r²SCAN; its own record has a doubt; its sort is unchecked against measurements. Its polar slab has a field that, by a PBEsol test of one ending, lowers the top's lines against the substrate's own by roughly 0.55 eV, which can be most of a shift.", "r²SCAN": 0.11, "HSE06": 0.11, "PBEsol": 0.09}, {"member": "InMe3", "note": "2p3/2 of surface Al bonded to 3 N, and to C of the species; its own record has a doubt; its sort is unchecked against measurements. Its polar slab has a field that, by a PBEsol test of one ending, lowers the top's lines against the substrate's own by roughly 0.55 eV, which can be most of a shift.", "r²SCAN": -0.7, "HSE06": -0.71, "PBEsol": -0.67}], "agreement": {"margin": 0.1, "all methods": {"on_each_member's_sign": {"agree": 2, "disagree": 0, "too_close_to_tell": 1}, "on_each_pair's_order": {"agree": 3, "disagree": 0}}, "HSE06 against r²SCAN": {"on_each_member's_sign": {"agree": 3, "disagree": 0}, "on_each_pair's_order": {"agree": 3, "disagree": 0}, "mean_difference": -0.00333, "mean_absolute_difference_as_percent_of_the_mean_size": 1.1, "mean_absolute_difference_in_changes_between_members_as_percent_of_their_mean_size": 1.2}, "PBEsol against r²SCAN": {"on_each_member's_sign": {"agree": 2, "disagree": 0, "too_close_to_tell": 1}, "on_each_pair's_order": {"agree": 3, "disagree": 0}, "mean_difference": 0.00333, "mean_absolute_difference_as_percent_of_the_mean_size": 5.3, "mean_absolute_difference_in_changes_between_members_as_percent_of_their_mean_size": 6.2}}}]}